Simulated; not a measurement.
{"formula": "LuFe5P3", "space_group": "Pnma", "property": "Bader charges", "method": {"name": "r²SCAN, with Bader's analysis of the density", "program": "our DFT code", "known_error": "In our tests on over 100 crystals, our DFT code's and VASP's mean charges of an element differed by 0.01 e in the median, and by about 0.3 e at most, in perchlorates, where our DFT code's match a calculation with all the electrons."}, "notes": ["Sites are numbered by element in the order of the structure's list, and are given only where an element's atoms differ by 0.05 e or more.", "A Bader charge is not an oxidation state: in a salt it's usually smaller, and in an alloy it also counts how the atoms share the space.", "Our own script averages the atoms' charges, and gives any maximum of the density on a bond between two like atoms of a non-metal or metalloid to those atoms.", "Electrons between the atoms, as in an electride, count as an atom's unless the density has a maximum there.", "The remaining notes are on the crystal's structure and ground state.", "r²SCAN puts the magnetic metals Cr, Fe and Co too low in energy beside many of their compounds, so one that has been made can seem unstable, most of all where that element is among its competing phases.", "r²SCAN can give a metal moments that are too large, or that the real one lacks, and can choose the wrong order."], "structure": {"cell": {"a": 12.224, "b": 3.58, "c": 10.672}, "sites": [["Lu", "4c", 0.208, 0.25, 0.0863], ["Fe", "4c", 0.1834, 0.25, 0.7885], ["Fe", "4c", 0.1904, 0.25, 0.3796], ["Fe", "4c", 0.4348, 0.25, 0.9627], ["Fe", "4c", 0.4763, 0.25, 0.2206], ["Fe", "4c", 0.4956, 0.25, 0.589], ["P", "4c", 0.1174, 0.25, 0.5876], ["P", "4c", 0.3778, 0.25, 0.76], ["P", "4c", 0.3789, 0.25, 0.4133]], "relaxed_in": "r²SCAN", "starting_structure": "a calculated one from the Materials Project"}, "values": {"mean_charges_e": {"Lu": 1.67, "Fe": 0.41, "P": -1.23}, "charges_of_unlike_sites_e": {"Fe1": 0.35, "Fe2": 0.33, "Fe3": 0.34, "Fe4": 0.67, "Fe5": 0.34, "P1": -1.2, "P2": -1.22, "P3": -1.28}, "mean_basin_volumes_Å3": {"Lu": 13.1, "Fe": 10.8, "P": 16.5}}, "ground_state": {"method": "r²SCAN", "program": "our DFT code", "energy_above_hull_meV_per_atom": 11, "magnetic_order": "antiferromagnetic"}, "run_times": {"this_property": ["Our DFT code, r²SCAN single point with Bader charges (36 atoms, 180 k-points, spin-polarised): 3.1 min on 16 vCPUs (AMD EPYC)."]}}